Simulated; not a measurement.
{"formula": "SmGa6", "space_group": "P4/nbm", "property": "optical response and colour of a metal", "method": {"name": "r²SCAN", "program": "our DFT code", "known_error": "In our tests on 21 metals, its reflectance near 633 nm missed the measured one by 4 percentage points in the median, but by 19 to 28 in copper, TiN and AuAl₂, and in an earlier test by 38 in VN."}, "notes": ["The spectrum is that of independent particles, without local fields or spin–orbit coupling. The free electrons' damping isn't calculated, but taken as 0.1 eV. The transitions between bands are smeared by 0.1 eV, and their lifetimes, which would smooth peaks and dips, are left out.", "A reflectance is a flat surface's at normal incidence, and the colour is that of its mirror reflection in daylight. They and ε are means over polarisations. The film is free-standing and has that mean ε, and the sunlight is AM1.5G. The sphere is far smaller than the wavelength, and a value for a range is a mean over photon energy. The dip is the lowest clear local minimum from 390 to 750 nm, and its place is only rough.", "The 4f electrons of Sm are held in the core, so every transition from or to them is missing.", "The lowest plasmon is taken as the first energy at which ε₁ rises through zero with an ε₂ under 2, or under 5 if that zero is sharp. The strongest peak of energy loss can lie far higher. Over 8 eV ε₁ often grazes zero, so the plasmon can be many eV wide, and another zero could have counted. Its energy hasn't been tested against measurement.", "The remaining notes are on the crystal's structure and ground state.", "Sm is calculated as trivalent, with its 4f electrons held in the core, so their moment and levels are left out. Its PAW file is pslibrary's, regenerated with an added f projector that was set by agreement with VASP."], "values": {"unscreened_plasma_energy_of_free_electrons_eV": 4.35, "least_unscreened_plasma_energy_over_polarisations_eV": 2.58, "polarisation_of_plasmon_and_onset": "across c", "lowest_plasmon_eV": 14.06, "interband_onset_eV": null, "reflectance_percent": {"450 nm": 64, "550 nm": 62, "633 nm": 64, "650 nm": 65}, "permittivity_at_633_nm": {"ε1": -0.09, "ε2": 37}, "dip_in_reflectance": {"wavelength_nm": 500, "reflectance_percent": 61}, "interband_ε2": {"0.5 eV": 25, "0.75 eV": 32, "1 eV": 42, "1.25 eV": 49, "1.5 eV": 43, "2 eV": 35, "3 eV": 28, "5 eV": 6.3}, "plasmonic_quality_−ε1/ε2_at_633_nm": 0.0, "colour_CIELAB": {"L*": 83, "a*": 2, "b*": -1, "C*": 2}, "sunlight_absorbed_by_an_opaque_piece_percent": 36, "daylight_through_a_10_nm_film_percent": 12, "width_of_hyperbolic_range_eV": 0.0, "absorption_of_a_small_sphere_in_water_um2_per_um3": {"400 to 700 nm": 8.1, "700 to 1350 nm": 2.6}, "mean_interband_ε2_from_800_to_2500_nm": 39}, "structure": {"origin_choice": 2, "cell": {"a": 5.973, "c": 7.562}, "sites": [["Sm", "2c", 0.75, 0.25, 0], ["Ga", "4g", 0.25, 0.25, 0.161], ["Ga", "8m", 0.0528, 0.9472, 0.3473]], "relaxed_in": "r²SCAN", "starting_structure": "a calculated one from the Materials Project"}, "ground_state": {"method": "r²SCAN", "program": "our DFT code", "energy_above_hull_meV_per_atom": 0, "magnetic_order_without_4f_moments": "none"}, "notes_on_the_results": {"notes": ["The free electrons' plasma energy is 4.35 eV (5.0 across c and 2.6 along c). The plasmon is given for light polarised across c, where the crystal conducts best. That polarisation's ε₁ first rises through zero at 0.68 eV, but with an ε₂ of 42 that is too damped to count as a plasmon. The lowest zero that is sharp, or has little loss, is the plasmon at 14.06 eV.", "Up to 8 eV, the mean ε₂ of the transitions between bands has a local peak of 49 at 1.2 eV. For light polarised across c, the ε₂ of the transitions between bands is already over 1 at 0.3 eV, the lowest energy that is looked at, so no onset is given. A clear window, in which it stays under 1 just above the plasmon, is looked for only where the plasmon lies under 5 eV.", "At 633 nm, by axis, ε is −7.8 + 34i across c and 15 + 43i along c. Depending on the polarisation, it reflects 66% across c and 62% along c, a contrast of 4 points.", "The absorption of a small sphere of it in water has no strong, clear peak between 0.5 and 5 eV, but rises to 48 μm² per μm³ by 5 eV. The sphere's plasmon needs ε₁ near −3.5 and a small ε₂.", "From 1.28 eV to 2.81 eV, ε₁ is negative for one polarisation and positive for another, and that is the widest of several such stretches. But to count as hyperbolic it has to be larger in size than ε₂ in both, and no such range is 0.05 eV wide. Within that stretch it comes nearest at 2.00 eV, where ε is −7.6 + 32i across c and 14 + 42i along c."]}, "run_times": {"this_property": ["Our DFT code, r²SCAN single point with independent-particle optics (14 atoms, 200 k-points, 88 empty bands): 61 min on 4 vCPUs (AMD EPYC)."]}}